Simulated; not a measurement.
{"material": "amorphous Nb₇₁La₂₉ oxide", "nominal_atomic_percent": {"La": 9.03, "Nb": 22.12, "O": 68.85}, "how_its_cells_were_made": "The learned potential PET-MAD-S 1.6 cooled 6 melts of about 100 atoms (starting temperature 3600 to 4000 K) at 79 to 89 K/ps, with its pressure corrected to DFT's, to 45% of their starting temperature, and then to 300 K in a few ps. VASP, in r²SCAN+rVV10 without spin, then relaxed each glass's atoms and volume at 0 K. Springs kept the hot anions from pairing. So fast a quench leaves more disorder than a real glass has, and the composition may really crystallise or unmix.", "cell": "Number 4 of 6. One cell's values scatter about the glass's.", "atoms_in_the_cell": {"La": 9, "Nb": 21, "O": 66}, "structure": {"method": "A learned potential's quench, last relaxed in r²SCAN+rVV10 by our DFT code.", "cubic_cell_side_angstrom": 11.119, "positions_angstrom": {"La": [[7.13, 4.84, 3.85], [3.47, 10.26, 10.9], [2.06, 11.02, 7.05], [2.53, 8.98, 3.84], [8.36, 7.57, 11.07], [2.91, 5.12, 3.76], [5.78, 9.88, 8.03], [1.05, 1.93, 2.21], [5.22, 4.69, 7.99]], "Nb": [[5.29, 7.16, 5.75], [10.33, 3.42, 4.4], [6.5, 1.66, 10.15], [3.15, 6.93, 0.48], [0.2, 9.14, 1.37], [1.78, 3.61, 10.38], [8.4, 7.4, 7.52], [0.17, 5.93, 0.85], [10.35, 5.25, 7.7], [5.92, 4.73, 0.57], [5.58, 8.03, 2.25], [5.41, 10.89, 4.75], [10.93, 0.51, 10.16], [9.18, 3.39, 0.75], [4.37, 2.25, 2.21], [7.99, 10.63, 2.08], [1.8, 3.91, 7.18], [9.14, 11.04, 7.84], [10.36, 7.15, 4.41], [10.35, 10.79, 4.51], [0.93, 7.56, 9.03]], "O": [[1.46, 5.74, 10.47], [8.58, 3.41, 4.98], [6.56, 4.9, 10.01], [0.17, 3.87, 0.51], [10.25, 1.52, 0.41], [3.61, 7.22, 4.99], [9.49, 9.59, 1.07], [9.73, 2.97, 2.51], [5.38, 1.36, 3.46], [4.62, 8.22, 0.36], [1.03, 7.02, 4.35], [9.34, 0.31, 5.94], [7.06, 8.96, 1.37], [7.53, 3.9, 1.54], [9.41, 5.4, 0.53], [9.57, 10.39, 9.67], [6.23, 7.16, 3.78], [10.04, 6.9, 8.85], [0.64, 10.37, 2.71], [8.24, 2.64, 10.4], [2.09, 8.57, 1.41], [1.15, 6.18, 7.76], [7.6, 0.62, 8.48], [2.97, 2.71, 3.35], [8.71, 9.29, 7.29], [5.68, 2.5, 8.78], [7.34, 0.78, 1.01], [3.96, 6.9, 2.32], [3.63, 10.32, 8.53], [5.63, 5.21, 5.64], [0.01, 4.25, 6.14], [7.39, 7.13, 6.08], [5.65, 11.11, 10.2], [3.3, 0.87, 1.43], [11.09, 7.67, 10.92], [4.7, 9.51, 2.95], [3.07, 4.65, 6.17], [10.81, 0.88, 8.23], [5.01, 4.19, 2.46], [8.51, 5.25, 7.74], [2.78, 3.35, 0.71], [11.11, 1.67, 4.46], [5.57, 9.12, 5.74], [0.8, 9.11, 8.16], [10.07, 6.87, 6.29], [0.79, 10.11, 5.3], [7.33, 7.84, 9.0], [1.81, 5.94, 1.76], [1.98, 2.19, 6.79], [0.91, 10.34, 11.0], [9.5, 5.59, 3.85], [5.89, 0.51, 6.3], [6.62, 6.36, 1.26], [2.91, 3.98, 8.83], [3.51, 10.78, 5.07], [9.69, 8.95, 4.2], [1.42, 1.76, 10.07], [5.46, 2.67, 0.38], [0.72, 4.11, 3.42], [10.69, 7.38, 2.15], [2.56, 7.97, 9.99], [9.47, 0.33, 2.94], [5.0, 7.05, 7.57], [4.19, 5.49, 11.04], [7.06, 10.45, 3.7], [0.15, 3.98, 8.75]]}}, "density": {"method": "The volume that VASP's r²SCAN+rVV10 gave after the learned potential's quench.", "known_error": "It was 4% from the measured density (root mean square) in 45 oxide glasses and dense films.", "g_per_cm3": 5.14}, "thermal_conductivity": {"method": "Calculated by the harmonic theory of Allen and Feldman, in r²SCAN+rVV10 without spin, by our plane-wave PAW DFT code. That relaxed the cell's atoms again at its volume, to 0.003 eV/Å, and found its force constants by perturbation theory, at 500 eV and Γ. They were interpolated to 4×4×4 wavevectors, with the long-ranged forces of the Born charges. A mode's diffusivity sums its couplings to the others by the heat flux, and we gave that sum's delta function a Gaussian's standard deviation of 1.1 meV, which is four spacings of the lower half of the modes. The modes have Bose–Einstein statistics, and the structure is frozen at every temperature. Anharmonicity, the long free paths of sound waves, any electrons' heat and a film's interfaces are left out.", "known_error": "It usually reads low, and it failed its check on films. For about 55 bulk oxide glasses at room temperature, it gave a median 0.8 of the measured value, and 0.65 to 1.1 for eight in ten. About a quarter of those were measured as diffusivities, which we multiplied by our own heat capacities. For 19 oxide and nitride films the median was 0.8 too, but that range was 0.5 to 1.6, and it predicted the changes between one laboratory's films no better than assuming none. In–Zn and In–Ga–Zn oxides read 0.45 to 0.75, and no oxide of Hf or Zr could be checked. Other temperatures are nearly unchecked, and the cold values can be much lower still, as Si₃N₄'s was at 100 K.", "at_300_k_w_per_m_k": 0.723, "along_x_y_and_z_at_300_k_w_per_m_k": [0.725, 0.726, 0.717], "by_temperature_w_per_m_k": {"100 K": 0.376, "150 K": 0.507, "200 K": 0.602, "250 K": 0.672, "300 K": 0.723, "400 K": 0.789, "500 K": 0.827, "600 K": 0.85}}, "dielectric_response": {"method": "Perturbation theory in r²SCAN+rVV10 by our DFT code, on a shifted 2×2×2 mesh, with the ions' part from the harmonic modes at Γ. One soft mode can dominate that part in a cell.", "known_error": "These weren't themselves checked against measurements. In 356 oxide cells both constants were a median 2% above those of a method in VASP, whose static constant erred by about 25% against measured oxides. That one was 1.6 to 1.8 times too high for five of nine films with much La or Zr, and only 0.4 to 0.6 of the four highest measured constants, those of Nb₂O₅, SrTa₂O₆, LaLuO₃ and a bismuth borate.", "electronic_dielectric_constant": 4.49, "static_dielectric_constant": 23.9, "mean_born_charges_e": {"La": 4.47, "Nb": 5.86, "O": -2.47}}, "run_times": ["r²SCAN+rVV10 relaxation, perturbation theory with a field and Allen–Feldman sums in our DFT code (96 atoms): 577 s on 16 vCPUs (AMD EPYC)."]}